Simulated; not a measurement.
{"material": "amorphous SiO₂/largely crystalline HfO₂ with an oxide layer of 75% Ra and 25% Dy", "family": "dipole layers between amorphous silica and largely crystalline hafnia", "design": {"dopant": "Ra", "codopant": "Dy", "share": 25}, "added_cations_1e14_per_cm2": {"Dy": 1.81, "Ra": 5.44}, "method": "Learned potentials made this structure. NEP89 quenched the two films, and PET-MAD relaxed them, and then, with every mass set to 25 u, melted the middle of the stack at 5000 K, held it at 3200 K for 4.5 ps, cooled it to 1400 K in 9 ps and then to 100 K, and relaxed it. r²SCAN in our DFT code at 500 eV (PAW, Γ point, dipole correction) then relaxed it for up to 12 steps, towards 0.12 eV/Å. Atoms tagged 0 stayed where the potentials put them, and those tagged 2 moved as one body. The undoped stacks' and crystalline oxides' values were calculated beforehand in our DFT code, with the same PAW files. A threshold shift is the vacuum step of a blank, which is the same stack with a layer of HfO₂, less this stack's. The learned potential is poor for open 4f shells, so it melted Y in place of Dy, and only the DFT relaxation tells the two apart. There Dy is trivalent, with its 4f electrons held in the core, so their levels are left out of the gap.", "check_against_measurements": "This method missed its check: for six elements, differences between mean shifts were 0.32 V off, where 0.25 was allowed and predicting no change gives 0.44. That supports a large change's direction, and not its size. The other quantities are unchecked. Measured with Dy alone, in other stacks: about −0.25 V from a 1 nm cap, of which an unknown share reached the interface (Van Elshocht et al., Journal of Vacuum Science and Technology B 27, 209, 2009). No measured shift was compared for Ra.", "limits": "There is no silicon channel, gate metal or fixed charge, and the layer was put at the interface by hand. The potentials have no explicit long-range electrostatics. PET-MAD's energies favour large dipoles more than r²SCAN's do, so it probably exaggerates differences between layers. The slab's free faces can set its gap. The melt's height is fixed by an assumed volume for each oxide, which the added thickness mostly repeats.", "note": "This is one small glass. Its step scatters from glass to glass by 0.6 to 1.2 V, depending on the layer, so only the mean of many is a prediction. A state's shares are as our DFT code divides it among the atoms, and another division would give other shares.", "caution": "Some of these results are doubtful; see the notes after them.", "zero_of_the_shifts": "The blank only adds HfO₂ to HfO₂, which should shift nothing, yet its vacuum step lies 0.26 ± 0.05 V from that of the stack with no layer, for an unknown cause. So the zero of these shifts is unsure by about that much, and those from the blank were mostly more negative than the measured ones.", "threshold_shift_of_all_cells_V": {"mean": -1.025, "standard_error": 0.08, "cells": 124, "mean_from_the_stack_with_no_layer": -0.768}, "r2SCAN": {"vacuum_step_hafnia_less_silica_eV": 0.105, "slab_gap_eV": 3.533, "highest_filled_state_shares": {"Si": 0.0, "O": 0.96, "Hf": 0.04, "Ra": 0.0, "Dy": 0.0}, "lowest_empty_state_shares": {"Si": 0.0, "O": 0.42, "Hf": 0.45, "Ra": 0.12, "Dy": 0.0}, "threshold_shift_V": -1.971, "largest_force_left_eV_per_angstrom": 0.076, "dopants": {"Dy": {"effective_coordination_number": 4.75, "oxygen_bond_angstrom": 2.214, "share_of_its_oxygens_on_Si": 0.6, "share_of_its_oxygens_on_Hf": 0.4}, "Ra": {"effective_coordination_number": 7.33, "oxygen_bond_angstrom": 2.87, "share_of_its_oxygens_on_Si": 0.3, "share_of_its_oxygens_on_Hf": 0.7}}, "Si_O_Si_bridges": 44, "oxygens_on_one_Si": 8, "O_O_bonds": 0}, "structure_from_the_learned_potentials": {"cell_angstrom": [10.5, 10.5, 30.0], "elements": "Si O O O O Si O Si O O O O O O O O Si O O O O Si Si O Si Si Si Si O O O O O O O O O Si O O O Si Si O O O Si O Si Si Si Si O O Si O O O O O O O Si Si O O Si Si O Si O O O O O O O Hf O O O O O O Hf Hf Hf Hf Hf Hf Hf O O Hf Hf Hf Hf Hf Hf Hf Hf Hf Hf O O O O O Hf O O O Hf O O Hf O O O O O O O O O O O O O Hf O O Hf O O O O O Hf O O O O O O O Ra O Ra Ra O O O O Ra Ra O Ra O Dy Dy", "tags": "00000110011001011111111110001000100000011011111001110100100101001111111022111212111212111222212111111221221221112122111222122212221122221112211211111111111111111", "positions_angstrom": [[9.438, 1.567, 7.406], [3.667, 6.087, 7.566], [10.252, 8.343, 5.786], [7.912, 2.169, 7.559], [0.241, 3.894, 8.687], [0.202, 7.836, 12.253], [3.948, 6.047, 14.607], [0.986, 3.529, 7.314], [6.335, 0.138, 7.321], [7.626, 7.417, 10.207], [3.622, 1.677, 13.637], [3.45, 8.221, 9.089], [4.907, 9.695, 5.429], [3.699, 1.431, 10.825], [9.073, 8.654, 8.285], [6.679, 6.288, 14.184], [1.597, 3.809, 11.457], [5.724, 10.257, 10.73], [3.125, 3.725, 12.018], [6.138, 10.047, 13.424], [1.726, 7.634, 12.633], [6.296, 6.775, 10.84], [6.853, 4.942, 13.247], [1.221, 2.404, 10.748], [10.317, 5.044, 9.702], [6.342, 1.71, 7.676], [2.511, 9.424, 8.499], [1.383, 8.343, 5.989], [10.046, 9.07, 13.115], [2.467, 2.821, 7.436], [5.47, 8.047, 7.369], [5.261, 2.635, 6.86], [8.448, 4.457, 13.383], [9.355, 0.16, 6.626], [1.267, 4.969, 6.64], [10.402, 2.577, 6.55], [9.43, 6.233, 9.026], [3.481, 10.419, 5.841], [10.253, 1.352, 8.8], [1.783, 10.386, 9.585], [5.304, 6.482, 9.602], [2.72, 5.62, 6.319], [5.382, 6.413, 15.26], [9.338, 4.582, 10.946], [5.914, 1.919, 9.23], [5.81, 7.936, 11.88], [3.939, 2.294, 12.219], [7.583, 8.795, 6.04], [6.082, 9.27, 6.505], [5.309, 1.29, 10.552], [6.422, 9.451, 11.952], [9.074, 7.692, 9.572], [2.229, 6.995, 5.555], [8.8, 0.908, 13.34], [9.071, 9.065, 6.697], [2.196, 9.582, 5.27], [5.782, 5.352, 16.43], [1.453, 8.596, 7.595], [3.56, 4.339, 5.653], [10.302, 0.325, 11.204], [3.37, 10.364, 7.481], [10.215, 8.005, 10.703], [4.518, 7.212, 8.378], [3.714, 2.834, 6.339], [8.009, 9.564, 11.635], [0.655, 4.16, 12.812], [9.284, 10.314, 12.326], [9.716, 4.901, 12.484], [6.134, 3.734, 14.009], [0.69, 1.002, 10.06], [5.625, 2.221, 11.915], [3.457, 1.497, 5.41], [0.165, 9.902, 22.703], [3.669, 2.128, 22.911], [7.369, 7.896, 18.937], [0.282, 10.208, 17.273], [0.774, 0.84, 20.01], [7.168, 0.656, 24.292], [5.462, 3.441, 21.021], [7.164, 9.901, 22.705], [8.857, 2.506, 18.633], [7.649, 5.032, 19.21], [1.942, 3.264, 20.924], [5.416, 7.062, 24.723], [7.187, 3.048, 19.948], [3.667, 0.654, 24.29], [8.998, 0.799, 17.591], [7.14, 9.563, 20.169], [8.864, 6.708, 19.26], [1.916, 8.493, 23.188], [8.917, 3.246, 23.207], [8.915, 4.62, 24.677], [1.918, 1.806, 24.727], [1.499, 4.638, 17.793], [5.417, 8.492, 23.187], [0.008, 9.515, 20.599], [1.893, 0.66, 18.182], [5.531, 0.784, 17.829], [0.961, 8.046, 17.557], [3.839, 2.955, 20.032], [3.716, 9.629, 20.426], [7.166, 5.912, 24.302], [3.666, 5.913, 24.301], [5.368, 8.641, 21.075], [8.916, 7.061, 24.723], [5.415, 9.867, 24.654], [5.451, 7.919, 15.84], [1.914, 4.62, 24.676], [5.417, 3.244, 23.208], [2.376, 9.233, 18.659], [7.325, 10.279, 17.479], [3.477, 1.029, 19.76], [0.166, 5.912, 24.3], [3.486, 0.882, 17.061], [3.664, 4.652, 22.722], [0.167, 0.656, 24.291], [6.667, 1.017, 19.902], [8.787, 8.386, 21.089], [1.107, 2.588, 18.105], [0.165, 4.654, 22.721], [5.416, 4.62, 24.676], [7.167, 4.654, 22.721], [1.987, 8.76, 21.117], [0.167, 2.131, 22.912], [8.919, 9.865, 24.656], [1.915, 7.062, 24.721], [5.104, 9.566, 18.86], [3.666, 7.376, 22.906], [0.165, 7.375, 22.904], [8.917, 8.491, 23.188], [8.993, 10.295, 19.515], [8.898, 3.056, 21.076], [1.918, 3.244, 23.207], [8.917, 1.804, 24.729], [7.166, 7.375, 22.905], [7.168, 2.13, 22.913], [9.949, 6.47, 12.898], [3.292, 4.276, 18.667], [0.081, 2.787, 20.028], [5.419, 1.805, 24.73], [1.917, 9.867, 24.656], [0.059, 4.79, 19.237], [0.149, 7.786, 19.526], [3.662, 9.901, 22.703], [1.445, 7.904, 15.652], [9.586, 6.944, 17.382], [4.02, 3.296, 15.744], [1.271, 5.139, 10.533], [3.66, 9.693, 14.67], [5.14, 6.623, 18.563], [6.522, 5.414, 11.728], [5.506, 2.756, 18.466], [8.5, 1.772, 15.943], [1.302, 4.683, 15.869], [1.834, 6.057, 20.882], [8.004, 8.551, 15.465], [5.709, 1.162, 15.851], [8.391, 4.28, 16.493], [2.134, 6.522, 18.082], [6.941, 1.603, 14.141], [1.81, 6.242, 14.365]]}, "structure_after_r2SCAN": {"cell_angstrom": [10.5, 10.5, 30.0], "elements": "Si O O O O Si O Si O O O O O O O O Si O O O O Si Si O Si Si Si Si O O O O O O O O O Si O O O Si Si O O O Si O Si Si Si Si O O Si O O O O O O O Si Si O O Si Si O Si O O O O O O O Hf O O O O O O Hf Hf Hf Hf Hf Hf Hf O O Hf Hf Hf Hf Hf Hf Hf Hf Hf Hf O O O O O Hf O O O Hf O O Hf O O O O O O O O O O O O O Hf O O Hf O O O O O Hf O O O O O O O Ra O Ra Ra O O O O Ra Ra O Ra O Dy Dy", "tags": "00000110011001011111111110001000100000011011111001110100100101001111111022111212111212111222212111111221221221112122111222122212221122221112211211111111111111111", "positions_angstrom": [[9.438, 1.567, 7.406], [3.667, 6.087, 7.566], [10.252, 8.343, 5.786], [7.912, 2.169, 7.559], [0.241, 3.894, 8.687], [0.048, 7.953, 12.257], [3.728, 6.213, 14.494], [0.986, 3.529, 7.314], [6.335, 0.138, 7.321], [7.614, 7.417, 10.207], [3.433, 1.741, 13.48], [3.45, 8.221, 9.089], [4.907, 9.695, 5.429], [3.617, 1.666, 10.642], [9.073, 8.654, 8.285], [6.503, 6.372, 14.222], [1.499, 3.821, 11.481], [5.43, 10.292, 10.699], [3.047, 3.847, 11.966], [6.024, 10.107, 13.365], [1.559, 7.959, 12.705], [6.265, 6.813, 10.834], [6.734, 5.041, 13.282], [1.153, 2.405, 10.768], [10.264, 5.026, 9.714], [6.342, 1.71, 7.676], [2.511, 9.424, 8.499], [1.383, 8.343, 5.989], [9.648, 9.068, 13.059], [2.467, 2.821, 7.436], [5.47, 8.047, 7.369], [5.261, 2.635, 6.86], [8.342, 4.594, 13.405], [9.355, 0.16, 6.626], [1.267, 4.969, 6.64], [10.402, 2.577, 6.55], [9.43, 6.233, 9.026], [3.481, 10.419, 5.841], [10.253, 1.352, 8.8], [1.762, 10.381, 9.586], [5.308, 6.474, 9.575], [2.72, 5.62, 6.319], [5.137, 6.533, 15.233], [9.25, 4.576, 10.932], [5.957, 1.93, 9.224], [5.759, 8.001, 11.808], [3.835, 2.405, 12.119], [7.583, 8.795, 6.04], [6.082, 9.27, 6.505], [5.209, 1.362, 10.501], [6.27, 9.549, 11.881], [9.052, 7.69, 9.568], [2.229, 6.995, 5.555], [8.592, 1.011, 13.272], [9.071, 9.065, 6.697], [2.196, 9.582, 5.27], [5.408, 5.461, 16.408], [1.453, 8.596, 7.595], [3.56, 4.339, 5.653], [10.247, 0.325, 11.234], [3.37, 10.364, 7.481], [10.169, 8.063, 10.676], [4.518, 7.212, 8.378], [3.714, 2.834, 6.339], [7.814, 9.8, 11.41], [0.512, 4.089, 12.798], [9.07, 10.409, 12.265], [9.626, 4.913, 12.479], [5.993, 3.817, 13.981], [0.653, 0.989, 10.092], [5.526, 2.258, 11.877], [3.457, 1.497, 5.41], [-0.306, 10.213, 22.661], [3.198, 2.44, 22.87], [6.984, 8.095, 18.837], [-0.177, 10.427, 17.255], [0.303, 1.108, 19.965], [6.697, 0.967, 24.25], [4.999, 3.714, 20.971], [6.693, 10.213, 22.663], [8.391, 2.758, 18.588], [7.192, 5.244, 19.135], [1.49, 3.545, 20.876], [4.945, 7.374, 24.681], [6.744, 3.303, 19.911], [3.196, 0.966, 24.249], [8.57, 1.034, 17.626], [6.684, 9.804, 19.98], [8.465, 6.894, 19.144], [1.445, 8.804, 23.146], [8.446, 3.558, 23.166], [8.444, 4.932, 24.635], [1.447, 2.117, 24.685], [1.068, 4.911, 17.759], [4.946, 8.804, 23.146], [-0.456, 9.766, 20.571], [1.438, 0.926, 18.129], [5.053, 1.014, 17.782], [0.556, 8.31, 17.54], [3.413, 3.214, 19.947], [3.253, 9.9, 20.377], [6.695, 6.224, 24.26], [3.195, 6.224, 24.26], [4.914, 8.932, 21.02], [8.445, 7.373, 24.681], [4.944, 10.178, 24.613], [5.191, 8.034, 15.805], [1.443, 4.932, 24.634], [4.946, 3.556, 23.166], [1.909, 9.512, 18.65], [6.888, 10.511, 17.617], [3.0, 1.289, 19.712], [-0.305, 6.223, 24.259], [3.019, 1.135, 16.997], [3.193, 4.964, 22.681], [-0.304, 0.967, 24.249], [6.176, 1.279, 19.848], [8.313, 8.704, 21.062], [0.665, 2.851, 18.079], [-0.306, 4.965, 22.679], [4.945, 4.932, 24.634], [6.696, 4.966, 22.68], [1.527, 9.034, 21.08], [-0.304, 2.442, 22.87], [8.448, 10.176, 24.614], [1.444, 7.373, 24.679], [4.619, 9.793, 18.778], [3.196, 7.688, 22.864], [-0.306, 7.687, 22.862], [8.446, 8.803, 23.146], [8.548, 10.6, 19.532], [8.442, 3.337, 21.035], [1.447, 3.556, 23.166], [8.446, 2.116, 24.688], [6.695, 7.687, 22.863], [6.697, 2.442, 22.871], [9.973, 6.478, 12.828], [2.848, 4.552, 18.618], [-0.354, 3.062, 20.008], [4.948, 2.116, 24.688], [1.446, 10.179, 24.614], [-0.411, 5.056, 19.175], [-0.329, 8.042, 19.475], [3.191, 10.212, 22.661], [1.25, 8.192, 15.688], [9.211, 7.148, 17.272], [3.655, 3.466, 15.623], [1.186, 5.156, 10.56], [3.423, 9.844, 14.639], [4.684, 6.873, 18.512], [6.45, 5.474, 11.74], [4.998, 2.978, 18.406], [8.092, 1.872, 15.905], [0.953, 4.952, 15.823], [1.429, 6.321, 20.856], [7.66, 8.848, 15.475], [5.337, 1.227, 15.792], [7.975, 4.48, 16.474], [1.698, 6.785, 18.09], [6.7, 1.685, 14.15], [1.609, 6.536, 14.434]]}, "notes_on_the_results": {"known_limit": "Where our DFT code holds a lanthanide's 4f shell in the core, it uses pslibrary's PAW files with an added f projector. That projector was set by agreement with VASP, so a repeat in VASP isn't wholly independent. "}, "run_times": ["melt and quench of 2 cells with the learned potential PET-MAD, 64 runs (161 atoms): 2,037 to 5,938 s each on 4 vCPUs (AMD EPYC, Intel Xeon).", "r²SCAN relaxation in our DFT code, 127 runs (161 atoms): 320 to 2,757 s each on 16 vCPUs (AMD EPYC, Intel Xeon).", "HSE06 single point in our DFT code, 4 runs (161 atoms): 553 to 1,303 s each on 16 vCPUs (AMD EPYC, Intel Xeon)."]}